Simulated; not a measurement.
{"formula": "RhBi3", "space_group": "Pnma", "property": "Bader charges", "method": {"name": "r²SCAN+rVV10, with Bader's analysis of the density", "program": "our DFT code", "known_error": "In our tests on over 100 crystals, our DFT code's and VASP's mean charges of an element differed by 0.01 e in the median, and by about 0.3 e at most, in perchlorates, where our DFT code's match a calculation with all the electrons."}, "notes": ["Sites are numbered by element in the order of the structure's list, and are given only where an element's atoms differ by 0.05 e or more.", "A Bader charge is not an oxidation state: in a salt it's usually smaller, and in an alloy it also counts how the atoms share the space.", "Our own script averages the atoms' charges, and gives any maximum of the density on a bond between two like atoms of a non-metal or metalloid to those atoms.", "Electrons between the atoms, as in an electride, count as an atom's unless the density has a maximum there.", "The values leave out spin–orbit coupling."], "values": {"mean_charges_e": {"Rh": -0.62, "Bi": 0.21}, "charges_of_unlike_sites_e": {"Bi1": 0.31, "Bi2": 0.27, "Bi3": 0.04}, "mean_basin_volumes_Å3": {"Rh": 18.5, "Bi": 29.8}}, "structure": {"cell": {"a": 8.808, "b": 4.345, "c": 11.266}, "sites": [["Rh", "4c", 0.1045, 0.25, 0.0171], ["Bi", "4c", 0.3126, 0.25, 0.38], ["Bi", "4c", 0.398, 0.25, 0.6747], ["Bi", "4c", 0.4083, 0.25, 0.0829]], "relaxed_in": "r²SCAN+rVV10", "starting_structure": "a calculated one from the Materials Project"}, "ground_state": {"method": "r²SCAN+rVV10", "program": "our DFT code", "energy_above_hull_meV_per_atom": 41, "magnetic_order": "none"}, "notes_on_the_results": {"notes": ["The remaining notes are on the crystal's structure and ground state.", "Another structure of this formula, one built by analogy with a form of RhSb₃, in space group Im-3, lies 41 meV per atom below the crystal."]}, "run_times": {"this_property": ["Our DFT code, r²SCAN+rVV10 single point with Bader charges (16 atoms, 192 k-points): 16 s on 16 vCPUs (AMD EPYC)."]}}